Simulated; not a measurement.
{"formula": "Hf3Zr5N8", "space_group": "R-3m", "property": "band gap", "method": {"name": "HSE06, without phonons or spin–orbit coupling", "program": "dft", "known_error": "In our tests HSE06 closed several narrow gaps, of up to 0.3 eV, and an optical one of 0.75 eV. A zero can also be false where the real crystal has a lower symmetry."}, "notes": ["The calculation keeps the crystal's symmetry, so it could miss a gap that needs orbitals or charges to order, or atoms to pair."], "structure": {"cell": {"a": 6.449, "c": 15.844}, "sites": [["Hf", "9d", 0.5, 0, 0.5], ["Zr", "3a", 0, 0, 0], ["Zr", "3b", 0, 0, 0.5], ["Zr", "9e", 0.5, 0, 0], ["N", "6c", 0, 0, 0.2462], ["N", "18h", 0.1641, 0.8359, 0.0859]], "relaxed_in": "r²SCAN", "starting_structure": "a calculated one from the Alexandria database"}, "values": {"band_gap_eV": 0.0}, "ground_state": {"method": "r²SCAN", "program": "dft", "energy_above_hull_meV_per_atom": 41, "band_gap_eV": 0.0, "band_gap_with_spin_orbit_eV": 0.0, "magnetic_order": "none"}, "run_times": {"this_property": ["HSE06 single point with band energies (16 atoms, 108 k-points, bands at 5 k-points): 2.1 min on 16 vCPUs (AMD EPYC)."]}}